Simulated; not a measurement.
{"formula": "CoAs2", "space_group": "P2_1/c", "property": "lattice thermal conductivity", "of": {"temperature_K": 600}, "method": {"name": "the phonons' Boltzmann equation with three-phonon, four-phonon and isotope scattering, and wave-like tunnelling between branches, on forces from r²SCAN", "program": "The DFT code, phono3py 4.13 and FourPhonon 1.3, with our own scripts for the force constants", "known_error": "In our test of r²SCAN near 300 K on 44 crystals that are bonded in three dimensions, it lay typically 13% above single crystals' measured values and 50% above polycrystals', and one in ten was off by a factor of 2."}, "notes": ["The conductivity is a mean over directions, for the perfect lattice as it is at 0 K, whether or not that survives to this temperature.", "The strongest bonds set the cubic forces' share, which says little of a loosely held atom.", "The carriers' medians are weighted by the heat that each mode carries, and that of the free path needn't be the product of the other two. These medians follow whichever modes still carry the heat, so more scattering can raise them.", "Branches are counted from the lowest at each wavevector.", "The phonons' mesh has 729 wavevectors, and a listed mode's share of the heat is that of all its equivalent wavevectors together. The modes nearest Γ also stand for the longer waves that the mesh misses, so their shares, and those of the lowest frequencies, depend on the mesh.", "Tunnelling between branches is in the conductivity, and is left out of the shares of the heat and of the medians.", "The grains' walls are taken to scatter every phonon. The values by axis within one grain have the bulk crystal's tunnelling.", "An element's sites are numbered in the order in which the structure lists them.", "Wavevectors q are in the reciprocal axes of the conventional cell."], "caution": "Some of these results are doubtful; see the notes after them.", "values": {"conductivity_W_per_m_K": 13, "conductivity_by_axis_W_per_m_K": {"a": 12, "b": 14, "c": 14}, "principal_conductivities_W_per_m_K": [10, 14, 14], "isotopically_pure_conductivity_W_per_m_K": 13, "conductivity_in_100_nm_grains_W_per_m_K": 8.9, "conductivity_by_axis_within_one_100_nm_grain_W_per_m_K": {"a": 8.7, "b": 10, "c": 9.4}, "frequency_below_which_heat_is_carried_in_100_nm_grains_cm-1": {"50%": 112, "90%": 213}, "percent_of_heat_by_the_lowest_three_branches_in_100_nm_grains": 55, "lattice_thermal_diffusivity_mm2_per_s": 4.9, "isochoric_heat_capacity_MJ_per_m3_K": 2.63, "heat_carriers": {"median_free_path_nm": 31, "median_speed_km_per_s": 3.0, "median_lifetime_ps": 9.6, "percent_of_heat_capacity_that_carries_half_the_heat": 2.5}, "frequency_below_which_heat_is_carried_cm-1": {"50%": 93, "90%": 205}, "percent_of_heat_by_frequency_cm-1": {"0 to 25": 4, "25 to 50": 16, "50 to 75": 16, "75 to 100": 19, "100 to 125": 15, "125 to 150": 8, "150 to 175": 6, "175 to 200": 6, "200 to 225": 6, "over 225": 5}, "percent_of_heat_by_branch": {"1": 26, "2": 20, "3": 20, "4": 4, "5": 5, "6": 2, "7 to 36": 24}, "modes_that_carry_the_most_heat": [{"branch": 3, "at": "q = (1/9, 0, −1/9)", "equivalent_wavevectors": 2, "frequency_cm-1": 44, "speed_km_per_s": 5.9, "lifetime_ps": 54, "percent_of_heat": 1.8}, {"branch": 1, "at": "q = (1/9, 0, 0)", "equivalent_wavevectors": 2, "frequency_cm-1": 20, "speed_km_per_s": 3.0, "lifetime_ps": 150, "percent_of_heat": 1.3}, {"branch": 1, "at": "q = (0, 0, 1/9)", "equivalent_wavevectors": 2, "frequency_cm-1": 21, "speed_km_per_s": 3.4, "lifetime_ps": 110, "percent_of_heat": 1.2}, {"branch": 3, "at": "q = (1/9, 1/9, −1/9)", "equivalent_wavevectors": 4, "frequency_cm-1": 63, "speed_km_per_s": 6.2, "lifetime_ps": 19, "percent_of_heat": 1.2}, {"branch": 3, "at": "q = (0, 1/9, 0)", "equivalent_wavevectors": 2, "frequency_cm-1": 42, "speed_km_per_s": 6.6, "lifetime_ps": 31, "percent_of_heat": 1.2}, {"branch": 3, "at": "q = (1/9, 1/9, 0)", "equivalent_wavevectors": 4, "frequency_cm-1": 57, "speed_km_per_s": 6.0, "lifetime_ps": 20, "percent_of_heat": 1.1}, {"branch": 3, "at": "q = (0, 1/9, 1/9)", "equivalent_wavevectors": 4, "frequency_cm-1": 57, "speed_km_per_s": 6.1, "lifetime_ps": 19, "percent_of_heat": 1.1}, {"branch": 3, "at": "q = (0, 0, 1/9)", "equivalent_wavevectors": 2, "frequency_cm-1": 43, "speed_km_per_s": 6.3, "lifetime_ps": 30, "percent_of_heat": 1.1}], "heat_capacity_weighted_anharmonic_linewidth_percent_of_frequency": 0.68, "cubic_forces_at_classical_thermal_displacements_percent_of_harmonic": 18, "four_phonon_percent_of_heat_carrying_phonons_scattering": 9, "tunnelling_percent_of_conductivity": 2}, "structure": {"cell": {"a": 5.886, "b": 5.847, "c": 5.937, "beta": 115.78}, "sites": [["Co", "4e", 0.2286, 0.0012, 0.2157], ["As", "4e", 0.1571, 0.1344, 0.8259], ["As", "4e", 0.3459, 0.6324, 0.1335]], "relaxed_in": "r²SCAN", "starting_structure": "a measured one from the Crystallography Open Database"}, "measured": ["The measured thermal conductivity of the lattice is 11.7 W/(m K), at 300 K, on a polycrystal (Goto et al., AIP Advances, 2015).", "Defects scatter too, so a real sample's value tends to lie below a perfect crystal's."], "ground_state": {"method": "r²SCAN", "program": "dft", "energy_above_hull_meV_per_atom": 0, "magnetic_order": "none"}, "notes_on_the_results": {"notes": ["The force constants were fitted to the forces in 118 randomly displaced supercells, without the long-range forces of Born charges, which couldn't be calculated.", "The direction of the lowest principal value lies 24° from the normal to b and c.", "The conductivity would be 14% higher without four-phonon scattering, and 3% lower in the relaxation-time approximation.", "Our own correction for the longest sound waves, which phono3py's mesh samples poorly, gives 8% of the conductivity.", "By the fitted force constants, the lowest optical mode at Γ is 105 cm⁻¹, with 85% of its kinetic energy on As (44% on As2 and 40% on As1) and 15% on Co; and the lowest mode of the waves that double the cell, at q = (1/2, 0, 0), is 65 cm⁻¹, moving the atoms mostly along c, with 75% of its kinetic energy on As (42% on As1 and 33% on As2) and 25% on Co.", "A separate calculation of its harmonic spectrum, by frozen waves, found no imaginary mode at its own wavevectors.", "The remaining notes are on the crystal's structure and ground state.", "In r²SCAN, a gap as narrow as this crystal's is often half the real one, or less."]}, "run_times": {"this_property": ["Drawing of randomly displaced supercells: 2 s on 4 vCPUs (AMD EPYC).", "r²SCAN single point, 122 runs: from 19 s (36 atoms, 36 k-points) to 99 s (60 atoms, 72 k-points) on 16 vCPUs (AMD EPYC), summing to 1.8 h.", "phono3py and FourPhonon, phonon Boltzmann transport with three-phonon scattering and randomly sampled four-phonon processes, after a fit of force constants to given forces (12 atoms, 729 three-phonon q-points): 6.0 min on 16 vCPUs (AMD EPYC).", "Together these used 30 vCPU-hours."]}}